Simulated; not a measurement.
{"formula": "Sc6Ni2Sn", "space_group": "Immm", "property": "optical response and colour of a metal", "method": {"name": "r²SCAN", "program": "dft", "known_error": "In our tests on 21 metals, its reflectance near 633 nm missed the measured one by 4 percentage points in the median, but by 19 to 28 in copper, TiN and AuAl₂, and in an earlier test by 38 in VN."}, "notes": ["The spectrum is that of independent particles, without local fields or spin–orbit coupling. The free electrons' damping isn't calculated, but taken as 0.1 eV. The transitions between bands are smeared by 0.1 eV, and their lifetimes, which would smooth peaks and dips, are left out.", "A reflectance is a flat surface's at normal incidence, and the colour is that of its mirror reflection in daylight. They and ε are means over polarisations. The film is free-standing and has that mean ε, and the sunlight is AM1.5G. The sphere is far smaller than the wavelength, and a value for a range is a mean over photon energy.", "The lowest plasmon is taken as the first energy at which ε₁ rises through zero with an ε₂ under 2, or under 5 if that zero is sharp. The strongest peak of energy loss can lie far higher. Over 8 eV ε₁ often grazes zero, so the plasmon can be many eV wide, and another zero could have counted. Its energy hasn't been tested against measurement."], "structure": {"cell": {"a": 8.808, "b": 8.937, "c": 9.377}, "sites": [["Sc", "8l", 0, 0.2852, 0.2303], ["Sc", "8m", 0.1998, 0, 0.1762], ["Sc", "8n", 0.2953, 0.3154, 0], ["Ni", "4g", 0, 0.1435, 0], ["Ni", "4i", 0, 0, 0.3687], ["Sn", "2b", 0, 0.5, 0.5], ["Sn", "2d", 0.5, 0, 0.5]], "relaxed_in": "r²SCAN", "starting_structure": "a calculated one from the Alexandria database"}, "values": {"unscreened_plasma_energy_of_free_electrons_eV": 1.2, "polarisation_of_plasmon_and_onset": "none, as they are those of the mean ε", "lowest_plasmon_eV": 13.72, "interband_onset_eV": null, "reflectance_percent": {"450 nm": 48, "550 nm": 49, "633 nm": 53, "650 nm": 53}, "permittivity_at_633_nm": {"ε1": 0.06, "ε2": 19}, "interband_ε2": {"0.5 eV": 57, "0.75 eV": 45, "1 eV": 35, "1.25 eV": 28, "1.5 eV": 24, "2 eV": 18, "3 eV": 12, "5 eV": 7.9}, "colour_CIELAB": {"L*": 76, "a*": 2, "b*": 2, "C*": 3}, "sunlight_absorbed_by_an_opaque_piece_percent": 46, "daylight_through_a_10_nm_film_percent": 28, "width_of_hyperbolic_range_eV": 0.0, "absorption_of_a_small_sphere_in_water_um2_per_um3": {"400 to 700 nm": 17, "700 to 1350 nm": 5.4}, "mean_interband_ε2_from_800_to_2500_nm": 36}, "ground_state": {"method": "r²SCAN", "program": "dft", "energy_above_hull_meV_per_atom": 13, "magnetic_order": "none"}, "notes_on_the_results": {"notes": ["The mean ε₁ first rises through zero at 2.29 eV, but with an ε₂ of 14 that is too damped to count as a plasmon. The lowest zero that is sharp, or has little loss, is the plasmon at 13.72 eV.", "The mean ε₂ of the transitions between bands is already over 1 at 0.3 eV, the lowest energy that is looked at, so no onset is given. A clear window, in which it stays under 1 just above the plasmon, is looked for only where the plasmon lies under 5 eV.", "At 633 nm, by axis, ε is 2.3 + 18i along a, −0.18 + 16i along b and −1.9 + 22i along c. Depending on the polarisation, it reflects 50% along a, 51% along b and 57% along c, a contrast of 7 points.", "The absorption of a small sphere of it in water has no strong, clear peak between 0.5 and 5 eV, but rises to 65 μm² per μm³ by 5 eV. The sphere's plasmon needs ε₁ near −3.5 and a small ε₂.", "From 1.04 eV to 3.39 eV, ε₁ is negative for one polarisation and positive for another, and that is the widest of several such stretches. But to count as hyperbolic it has to be larger in size than ε₂ in both, and no such range is 0.05 eV wide. Within that stretch it comes nearest at 2.44 eV, where ε is 3.2 + 15i along a, 2.0 + 15i along b and −3.1 + 16i along c."]}, "run_times": {"this_property": ["r²SCAN single point with independent-particle optics (18 atoms, 192 k-points, 48-point k-mesh for the optics, 303 bands, k·p interpolation between the k-points): 47 s on 16 vCPUs (AMD EPYC)."]}}